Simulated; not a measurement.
{"formula": "Li2CaSnS4", "space_group": "I-42m", "property": "spin–orbit splittings at the band edges", "method": {"name": "r²SCAN with spin–orbit coupling", "program": "dft", "known_error": "In our tests on 11 semiconductors with no atom heavier than tellurium, r²SCAN's split-off energies were typically 5% under the measured ones (in Carrier and Wei, arXiv:cond-mat/0403409), while its gaps are usually too narrow, and its spin splittings have had only one test against measurement (Sakano et al., arXiv:1205.3005)."}, "notes": ["The bands, and so the gap, were made self-consistent with spin–orbit coupling, with no atom moved.", "Coordinates of k are in the reciprocal axes of the conventional cell.", "The remaining notes are on the crystal's structure and ground state.", "The gap in r²SCAN is typically 20 to 30% too narrow, by our tests."], "values": {"r²SCAN_gap_without_the_coupling_eV": 2.96, "r²SCAN_gap_with_the_coupling_eV": 2.96, "valence_top_at": "zone-boundary point k = (0, 0, 1)", "conduction_bottom_at": "Γ", "valence_spin_splitting_meV": 0, "valence_spin_splitting_coefficient_α_eV_Å": "under 0.05", "conduction_spin_splitting_meV": 0, "conduction_spin_splitting_coefficient_α_eV_Å": "under 0.05"}, "structure": {"cell": {"a": 6.497, "c": 8.165}, "sites": [["Li", "4d", 0, 0.5, 0.25], ["Ca", "2a", 0, 0, 0], ["Sn", "2b", 0, 0, 0.5], ["S", "8i", 0.2177, 0.2177, 0.3389]], "relaxed_in": "r²SCAN", "starting_structure": "a guess, made by putting other elements into a structure that a learned potential had relaxed, and scaling its cell"}, "ground_state": {"method": "r²SCAN", "program": "dft", "energy_above_hull_meV_per_atom": 40, "magnetic_order": "none"}, "notes_on_the_results": {"notes": ["Without the coupling, neither edge is a threefold level that lies clear of the other bands, so no split-off energy is given.", "Spins at the valence edge: the band's two branches lie within 1 meV of each other. Near the zone-boundary point k = (0, 0, 1) they have no splitting that is linear in k, or one with a coefficient under 0.05 eV Å. The fit gives about 0.047, which is too small to be resolved here.", "Spins at the conduction edge: the band's two branches lie within 1 meV of each other. Near Γ they have no splitting that is linear in k, or one with a coefficient under 0.05 eV Å. The fit gives about 0.011, which is too small to be resolved here."]}, "run_times": {"this_property": ["r²SCAN+SOC single point with band energies (8 atoms, 75 k-points, with a search for the band edges over many further k-points): 22 s on 16 vCPUs (Intel Xeon)."]}}